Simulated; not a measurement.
{"formula": "TlCrO4Br", "space_group": "C2/m", "property": "effective masses", "method": {"name": "r²SCAN without spin–orbit coupling or phonons, as the bare bands' conductivity masses, averaged over each edge's carriers at 300 K", "program": "The DFT code and BoltzTraP2 26.3.1", "known_error": "In our tests against HSE06 with spin–orbit coupling, r²SCAN's mean masses were 8% off for the electrons of 12 semiconductors and 13% off for the holes of nine, which were mostly too light."}, "notes": ["A carrier's mass is the harmonic mean over directions.", "The distance to the next band is the least at one k-point, among the states within 0.1 eV of the edge.", "Values are capped at 50 mₑ. A heavier mass is only rough, and the interpolation's noise can make it far too light.", "Coordinates of k are in the reciprocal axes of the conventional cell.", "The remaining notes are on the crystal's structure and ground state.", "The gap in r²SCAN is typically 20 to 30% too narrow, by our tests."], "structure": {"cell": {"a": 8.897, "b": 7.104, "c": 9.261, "beta": 115.2}, "sites": [["Tl", "4i", 0.0542, 0, 0.2296], ["Cr", "4i", 0.3093, 0, 0.6521], ["Br", "4i", 0.2256, 0, 0.0462], ["O", "4i", 0.1306, 0, 0.6619], ["O", "4i", 0.2755, 0, 0.4625], ["O", "8j", 0.0807, 0.315, 0.2575]], "relaxed_in": "r²SCAN", "starting_structure": "a calculated one from the Alexandria database"}, "values": {"electron_mass_mₑ": 1.7, "electron_masses_by_direction_mₑ": {"at 2° from the normal to the ab plane": 1.1, "along b": 2.2, "at 2° from a": 2.6}, "electron_density_of_states_mass_mₑ": 2.7, "effective_density_of_conduction_states_at_300_K_per_cm3": 1.1e+20, "conduction_bottom_at": "near k = (0.39, 0, −0.54)", "distance_to_the_next_conduction_band_eV": 0.7, "hole_mass_mₑ": 2.9, "hole_masses_by_direction_mₑ": {"along b": 1.1, "at 2° from a": 13, "at 2° from the normal to the ab plane": "over 50"}, "hole_density_of_states_mass_mₑ": 5.2, "effective_density_of_valence_states_at_300_K_per_cm3": 3e+20, "valence_top_at": "zone-boundary point k = (1, 0, −0.5)", "distance_to_the_next_valence_band_eV": 0.31}, "ground_state": {"method": "r²SCAN", "program": "dft", "energy_above_hull_meV_per_atom": 23, "magnetic_order": "none"}, "notes_on_the_results": {"notes": ["Holes, whose edge lies at the zone-boundary point k = (1, 0, −0.5): 1.07 mₑ along b, 13.2 at 2° from a and 98 at 2° from the normal to the ab plane, with a harmonic mean of 2.94. Their density-of-states mass, with all bands and valleys, is 5.20 mₑ. At the edge's own wavevector, the next band lies 0.53 eV lower. Among the states within 0.1 eV of the edge, that vertical distance falls to about 0.31 eV."]}, "run_times": {"this_property": ["r²SCAN single point with band energies, 5 runs (14 atoms, 45 k-points): from 17 s (bands at 57 k-points) to 36 s (bands at 320 k-points) on 16 vCPUs (Intel Xeon), summing to 2.3 min.", "r²SCAN single point with band energies (14 atoms, 45 k-points, bands at 1 k-point): 10 s on 4 vCPUs (Intel Xeon).", "BoltzTraP2, band interpolation and Boltzmann transport (14 atoms, 5 bands, 550 irreducible k-points): 6 s on 4 vCPUs (AMD EPYC).", "Together these used 37 vCPU-minutes."]}}